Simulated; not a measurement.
{"property": "core-level binding energies and their shifts (XPS)", "surface": "bare monoclinic HfO₂(001)", "species": "SiF4 (silicon tetrafluoride), adsorbed whole. Its Si is bonded to 1 O of the surface; 3 of its F are each bonded to 1 Hf of the surface. Within the slab 1 Hf–O bond opened and 1 Hf–O bond formed.", "structure_from": "r²SCAN+rVV10 in our DFT code relaxed it, after a search with a learned potential. It's the lowest structure found in which the adsorbate stays whole, but the search also met a lower product of a reaction. In that functional it lies at -2.62 eV from the clean slab and the free adsorbate.", "series": ["Core levels after adsorption of the compounds SiX4 on bare monoclinic HfO₂(001), changing the ligands", "Core levels after adsorption of SiF4 on monoclinic HfO₂(001), changing how the surface is ended"], "slab": "The slab was cut from the bulk crystal, with 4 trilayers, of which the lowest is held. Its back is bare and relaxed. Here its cell has 64 O, 32 Hf, Si and 4 F in all, on 1.06 nm², which makes 0.95 of the added species per nm². The clean face is metastable, as a rearranged form of a slab of 96 atoms lies about 0.4 eV lower in r²SCAN+rVV10.", "definition": "A binding energy is the energy that takes one electron out of that atom's core shell, with the other electrons relaxed and the nuclei held, as in the main line of an X-ray photoelectron spectrum (XPS). It counts from the clean face's vacuum level, with the substrate's own lines held where they are on the clean face, as spectra are aligned in practice. A measured spectrum counts from the sample's Fermi level, and so lies several eV lower, so it's the distances between the lines here, the substrate's included, that compare with one. A shift is this line less the other, so that a positive one is a higher binding energy. Its initial-state part is the change in the depth of the shell's Kohn–Sham level without a hole, and its final-state part is the rest, which is negative where the hole is better screened. Satellites, multiplets and vibrations are left out.", "method": "Plane-wave PAW DFT in VASP 6.6.1, in r²SCAN, HSE06 and PBEsol, all on that one structure, with a cutoff of 450 eV, real-space projectors, Gaussian smearing of 0.05 eV, the Γ point, and the Coulomb kernel cut off across the vacuum. The PAW files are O, Hf_sv_GW, Si_GW and F. Each energy is the difference of two self-consistent total energies, with and without the hole (ΔSCF). The hole is spherical and has no spin, and the rest of the core is frozen. The runs have no spin. The electron leaves the slab. Our own classical correction turns the thin slab, with a hole in every cell, into a thick solid with one hole. It treats the hole as a charge in a layered dielectric (after Komsa and Pasquarello, Phys. Rev. Lett. 110, 095505, 2013), whose permittivity is the slab's own answer to a field in r²SCAN. With a hole the bands' fillings are held, with few or no empty bands, so VASP's warnings of too few bands and of their order are expected. The energy is minimised until a step gains under 3 meV, or for at most 16 steps (twice, if those still gain over 30), in PBEsol from the ground state's orbitals, and then in each other functional from the last one's. That aims at the state which grows out of the ground state, though where the hole pulls an empty level down, electrons can drift into it. Charges are Bader's, from critic2, and count the hole's own. They're only a rough guide to a shift, since a hole makes its atom's basin swell, and the border between two atoms of one element moves easily. So a species' gain of Bader electrons overstates what the hole draws from the slab, most of all where its atom is bonded to the surface. A bond here is a distance within about 0.4 Å of the sum of two covalent radii.", "scale": "The calculation gives only differences, so each functional is made to match one measured line of each element, which no shift depends on: Si 2p3/2 at 107.1 eV in SiH4 gas (our estimate from the 107.3 eV that Ozaki et al., 2016 give for Si 2p, which we take for the doublet's centre); F 1s at 694.31 eV in HF gas (as given by Beach, 1985); Hf 4f7/2 at 14.2 eV from the Fermi level in hafnium (as given by the X-Ray Data Booklet), with HSE06 made to match r²SCAN on HfCl4 gas instead; O 1s at 539.9 eV in H2O gas (as given by Ozaki et al., 2016). ", "known_errors": "Our lab check was on OH, water and small molecules on oxides, half of them on TiO₂. r²SCAN missed 14 measured shifts between two lines of one element in one sample by 0.30 eV on average, or 11% of their mean size (HSE06 by 0.31 eV and PBEsol by 0.29 eV), and by 1.1 at most, and had the right sign in 14 of the 14 of 0.2 eV or more. It missed 4 distances between lines of unlike elements by 0.34 eV on average, or 0.16% (HSE06 by 0.26 eV and PBEsol by 0.53 eV), and by 0.5 at most. That met our own marks. It had no case like this one, with such a species on this sort of substrate, so these values' errors may be larger. A transition metal's own line in a compound is less sure: r²SCAN missed 6 measured shifts of Ti, Cr, Fe and Co between gases by 0.45 eV on average, or 18% (HSE06 by 0.30 eV). The scale of Hf is set in a metallic crystal, and carries over to other materials less well. On such scales r²SCAN's binding energies of gases were off from measurements by -0.1 to +0.1 eV for Sn, -1.2 to -0.3 eV for Ti, -1.1 to -0.3 eV for Cr, +0.3 to +0.4 eV for Fe and +0.2 to +0.9 eV for Co (at most 0.3%), and no other element was tested. A distance between such a line and another element's has that error too, and shifts between like compounds should be surer. On the molecules by which we chose the PAW files, r²SCAN's shifts differed on average from those of all-electron PySCF, whose whole core relaxes, by 0.18 eV for Si (7%; 6 molecules; 0.11 eV in the final-state part alone), 0.03 eV for F (3%; 8 molecules; 0.01 eV in the final-state part alone), 0.04 eV for Hf (2%; 3 molecules; 0.25 eV in the final-state part alone) and 0.03 eV for O (2%; 8 molecules; 0.05 eV in the final-state part alone). In tests on a few insulators and semiconductors, a line moved by 0.03 eV on average and 0.16 at most with the holes twice as far apart, at the same coverage (21 holes, in PBEsol); by 0.03 eV on average and 0.10 at most with a thicker slab (9 holes, in PBEsol); by 0.01 eV on average and 0.08 at most with a finer k-mesh (15 holes, in PBEsol); by 0.03 eV on average and 0.13 at most with a cutoff of 600 eV and exact projectors (9 holes, in r²SCAN). Between our thin slabs of one compound, the distance of the substrate's own lines from each other varies by up to about 0.4 eV (0.7 in SrTiO₃). No shift of a surface species from a free molecule was checked against measurements, and such a one also has the error of the face's vacuum level. The lines are for this coverage, and include the field of the species in the other cells. In three PBEsol tests outside metals, a quarter of the coverage moved a line by 0.14 to 0.37 eV, or 14 to 27% of the species' change to the vacuum level. A line also depends on its structure: bonds 0.02 Å shorter moved one molecule's Hf 4f by 0.22 eV.", "substrate": {"about": "Its own lines are of a hole on one atom near the clean slab's middle, which is only 5 Å under its outermost atoms, moved by their initial-state shifts to the mean of that element's atoms there.", "binding_energy_eV": {"Hf 4f7/2": {"r²SCAN": 22.11, "HSE06": 22.1, "PBEsol": 21.76}, "O 1s": {"r²SCAN": 536.05, "HSE06": 536.04, "PBEsol": 536.18}}, "standard_deviation_of_those_atoms'_levels_in_r²SCAN_eV": {"Hf": 0.02, "O": 0.19}, "electronic_permittivity_in_the_slab's_middle_in_r²SCAN": 4.2, "change_of_the_vacuum_level_from_the_clean_face's_in_r²SCAN_eV": 0.39}, "lines": [{"line": "Si 2p3/2", "atom": "Si1", "which_is": "Si in SiF4, bonded to 4 F, and to O of the surface", "atoms_like_it_with_itself": 1, "bond_lengths_ang": {"F": [1.56, 1.69, 1.71, 1.72], "surface O": [1.64]}, "height_over_the_clean_face's_outermost_heavy_atom_ang": 1.0, "binding_energy_eV": {"r²SCAN": 110.15, "HSE06": 110.23, "PBEsol": 109.8}, "shifts": [{"from": "free SiF4's Si bonded to 4 F", "eV": {"r²SCAN": -1.72, "HSE06": -1.74, "PBEsol": -1.79}, "initial-state_part_in_r²SCAN_eV": 0.35, "final-state_part_in_r²SCAN_eV": -2.07}], "in_r²SCAN": {"bader_charge_without_and_with_the_hole_e": [3.26, 3.52], "species'_gain_of_bader_electrons_with_the_hole": 0.33, "correction_for_the_hole's_images_already_included_eV": 3.17}}, {"line": "F 1s", "atom": "F2", "which_is": "F in SiF4, bonded to Si, and to Hf of the surface", "atoms_like_it_with_itself": 2, "bond_lengths_ang": {"Si": [1.69], "surface Hf": [2.34]}, "height_over_the_clean_face's_outermost_heavy_atom_ang": 0.9, "binding_energy_eV": {"r²SCAN": 692.06, "HSE06": 692.0, "PBEsol": 692.0}, "shifts": [{"from": "free SiF4's F bonded to Si", "eV": {"r²SCAN": -2.51, "HSE06": -2.55, "PBEsol": -2.53}, "initial-state_part_in_r²SCAN_eV": -0.41, "final-state_part_in_r²SCAN_eV": -2.1}], "in_r²SCAN": {"bader_charge_without_and_with_the_hole_e": [-0.83, -0.04], "species'_gain_of_bader_electrons_with_the_hole": 0.17, "range_of_the_like_atoms'_initial-state_shifts_from_this_one_eV": [0.0, 0.33], "correction_for_the_hole's_images_already_included_eV": 3.14}}, {"line": "F 1s", "atom": "F3", "which_is": "F in SiF4, bonded to Si, and to Hf of the surface", "atoms_like_it_with_itself": 1, "bond_lengths_ang": {"Si": [1.71], "surface Hf": [2.2]}, "height_over_the_clean_face's_outermost_heavy_atom_ang": 0.4, "binding_energy_eV": {"r²SCAN": 693.17, "HSE06": 693.12, "PBEsol": 693.02}, "shifts": [{"from": "free SiF4's F bonded to Si", "eV": {"r²SCAN": -1.41, "HSE06": -1.43, "PBEsol": -1.51}, "initial-state_part_in_r²SCAN_eV": 0.78, "final-state_part_in_r²SCAN_eV": -2.19}], "in_r²SCAN": {"bader_charge_without_and_with_the_hole_e": [-0.83, -0.05], "species'_gain_of_bader_electrons_with_the_hole": 0.17, "correction_for_the_hole's_images_already_included_eV": 3.08}}, {"line": "F 1s", "atom": "F4", "which_is": "F in SiF4, bonded to Si", "atoms_like_it_with_itself": 1, "bond_lengths_ang": {"Si": [1.56]}, "height_over_the_clean_face's_outermost_heavy_atom_ang": 2.6, "binding_energy_eV": {"r²SCAN": 692.81, "HSE06": 692.77, "PBEsol": 692.74}, "shifts": [{"from": "free SiF4's F bonded to Si", "eV": {"r²SCAN": -1.76, "HSE06": -1.78, "PBEsol": -1.79}, "initial-state_part_in_r²SCAN_eV": -0.41, "final-state_part_in_r²SCAN_eV": -1.35}], "in_r²SCAN": {"bader_charge_without_and_with_the_hole_e": [-0.81, 0.02], "species'_gain_of_bader_electrons_with_the_hole": 0.16, "correction_for_the_hole's_images_already_included_eV": 3.46}}, {"line": "Hf 4f7/2", "atom": "Hf5", "which_is": "surface Hf bonded to 4 O, and to 2 F of the species", "atoms_like_it_with_itself": 1, "bond_lengths_ang": {"O": [1.89, 1.96, 2.07, 2.16], "species F": [2.2, 2.29]}, "height_over_the_clean_face's_outermost_heavy_atom_ang": -0.8, "binding_energy_eV": {"r²SCAN": 22.55, "HSE06": 22.55, "PBEsol": 22.2}, "shifts": [{"from": "the substrate's own line", "eV": {"r²SCAN": 0.43, "HSE06": 0.45, "PBEsol": 0.44}, "initial-state_part_in_r²SCAN_eV": 0.11, "final-state_part_in_r²SCAN_eV": 0.32}], "in_r²SCAN": {"bader_charge_without_and_with_the_hole_e": [2.57, 2.74], "correction_for_the_hole's_images_already_included_eV": 2.86}}, {"line": "O 1s", "atom": "O6", "which_is": "surface O bonded to 2 Hf, and to Si of the species", "atoms_like_it_with_itself": 1, "bond_lengths_ang": {"Hf": [2.14, 2.26], "species Si": [1.64]}, "height_over_the_clean_face's_outermost_heavy_atom_ang": 0.0, "binding_energy_eV": {"r²SCAN": 537.43, "HSE06": 537.43, "PBEsol": 537.46}, "shifts": [{"from": "the substrate's own line", "eV": {"r²SCAN": 1.38, "HSE06": 1.39, "PBEsol": 1.28}, "initial-state_part_in_r²SCAN_eV": 0.51, "final-state_part_in_r²SCAN_eV": 0.87}], "in_r²SCAN": {"bader_charge_without_and_with_the_hole_e": [-1.49, -0.86], "correction_for_the_hole's_images_already_included_eV": 3.01}}, {"line": "Hf 4f7/2", "atom": "Hf7", "which_is": "surface Hf bonded to 6 O, and to F of the species", "atoms_like_it_with_itself": 1, "bond_lengths_ang": {"O": [1.98, 2.03, 2.13, 2.14, 2.15, 2.36], "species F": [2.34]}, "height_over_the_clean_face's_outermost_heavy_atom_ang": -1.1, "binding_energy_eV": {"r²SCAN": 22.4, "HSE06": 22.39, "PBEsol": 22.05}, "shifts": [{"from": "the substrate's own line", "eV": {"r²SCAN": 0.29, "HSE06": 0.29, "PBEsol": 0.29}, "initial-state_part_in_r²SCAN_eV": 0.08, "final-state_part_in_r²SCAN_eV": 0.21}], "in_r²SCAN": {"bader_charge_without_and_with_the_hole_e": [2.64, 2.79], "correction_for_the_hole's_images_already_included_eV": 2.84}}, {"line": "Hf 4f7/2", "atom": "Hf8", "which_is": "surface Hf bonded to 6 O", "atoms_like_it_with_itself": 1, "bond_lengths_ang": {"O": [2.02, 2.04, 2.1, 2.15, 2.2, 2.26]}, "height_over_the_clean_face's_outermost_heavy_atom_ang": -0.9, "binding_energy_eV": {"r²SCAN": 22.24, "HSE06": 22.24, "PBEsol": 21.9}, "shifts": [{"from": "the substrate's own line", "eV": {"r²SCAN": 0.12, "HSE06": 0.14, "PBEsol": 0.14}, "initial-state_part_in_r²SCAN_eV": -0.06, "final-state_part_in_r²SCAN_eV": 0.18}], "in_r²SCAN": {"bader_charge_without_and_with_the_hole_e": [2.65, 2.79], "correction_for_the_hole's_images_already_included_eV": 2.85}}], "agreement_of_the_functionals": {"shifts_whose_sign_they_agree_on": 8, "shifts_whose_sign_they_disagree_on": 0, "their_mean_span": "0.05 eV, or 4% of the shifts' mean size"}, "clean_face's_top_atoms'_binding_energies_in_r²SCAN_eV": ["O bonded to 2 Hf, 0.3 Å deep: 535.15", "Hf bonded to 5 O, 0.9 Å deep: 22.14", "Hf bonded to 6 O, 1.1 Å deep: 21.97", "O bonded to 3 Hf, 1.7 Å deep: 536.33", "O bonded to 4 Hf, 2.0 Å deep: 536.36", "O bonded to 4 Hf, 2.6 Å deep: 536.13"], "structure": {"about": "In Å, with z along the outward normal. The atoms with lines are numbered, and the rest of the species and the slab's nearest atoms follow.", "cell_ang": [[10.179, 0.0, 0.0], [0.0, 10.368, 0.0], [0.0, 0.0, 23.0]], "atoms": ["Si1 0.00 0.00 0.00", "F2 0.08 -1.69 -0.11", "F3 -1.60 -0.23 -0.57", "F4 0.18 0.11 1.55", "Hf5 -2.09 1.49 -1.85", "O6 1.25 0.08 -1.05", "Hf7 1.22 -1.75 -2.16", "Hf8 3.03 1.21 -1.87", "F -0.49 1.64 -0.23", "O -3.29 2.64 -0.94", "O -0.69 2.58 -2.67", "O 2.26 -3.03 -1.06", "O 2.03 2.75 -1.04", "O -0.54 -2.63 -2.63", "O 4.37 2.53 -2.66", "O -2.74 -0.14 -2.96", "O 4.64 0.00 -1.32", "O 2.12 -2.95 -3.67", "O 2.55 -0.41 -3.19", "O -3.07 2.34 -3.58", "O 2.04 2.15 -3.59", "O 0.06 -0.51 -3.80", "O -3.18 -2.65 -1.04", "Hf 0.76 3.88 -2.08", "Hf -4.34 3.81 -2.18", "Hf -4.29 -1.32 -2.13", "Hf 3.47 -4.15 -2.07", "Hf -1.51 3.39 -4.51", "Hf 3.61 -1.78 -4.55", "Hf 3.51 3.34 -4.47", "Hf -1.91 -3.88 -1.92", "Hf 1.28 0.70 -4.82", "Hf -3.79 0.79 -4.83"]}, "run_times": ["the ground state of a slab in VASP, in PBEsol and then r²SCAN and then HSE06, with its answer to a field (101 atoms): 2,095 s on 16 vCPUs (Intel Xeon).", "a core hole of a slab in VASP, in PBEsol and then r²SCAN and then HSE06, 8 runs (101 atoms): 885 to 1,638 s each on 16 vCPUs (AMD EPYC, Intel Xeon)."]}